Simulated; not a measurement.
{"step": "SiHCH3* → SiCH3* + H*", "face": "HfSi(210)", "about": "Part of a network of reactions for the thermal atomic layer deposition of HfSi on itself. The slab was cut from the crystal at rev-vdW-DF2's lattice (a = 6.878, b = 3.778, c = 5.234 Å), and is 6.0 Å thick, with its lowest 42% of atoms held and Si outermost. In rev-vdW-DF2 it had the lowest surface energy of 39 endings of 9 low-index faces that aren't polar, each in its smallest cell, at chemical potentials midway between those of the film's equilibria with its two neighbouring solids. In rev-vdW-DF2's tests of this slab with Cl, CO and an adatom, a finer k-mesh than the energies' moved an energy of adsorption by up to 0.004 eV (0.2%), a wider cell (where the site was the same) by 0.009 eV (0.5%), and more held layers by 0.07 eV (4.1%), where the percentages are of those energies' mean size.", "method": "Plane-wave PAW DFT in our DFT code. rev-vdW-DF2 made the structures and vibrations, from starts that learned potentials proposed, and r²SCAN+rVV10, optB88-vdW and RPBE are single points on those structures. optB88-vdW is close kin to rev-vdW-DF2, so their agreement shows little, and RPBE has no dispersion, so it binds large fragments too weakly. A star marks what is adsorbed. Each fragment is alone in its cell on a clean face, where a film that grows is crowded and rough. Energies are electronic, with no zero-point energy unless they say so. The slab is Hf24Si24, with its lowest 20 atoms held, in a cell of 1.07 nm² by 22.5 Å, with a dipole correction. Its k-mesh is 2×2 shifted for structures and 3×3 for energies, which are extrapolated from a Gaussian smearing of 0.2 eV. Each energy had a search for lower electronic states. rev-vdW-DF2's also tested for a magnet, and the other methods have spin only where it found one. Wavenumbers are with the slab held still, so by the reduced mass the stretch of a bond to one of its atoms is too low, by up to about half where that atom is much the lighter. Reactants and products are each at their lowest found, and apart, from runs that aren't among those timed here. Atoms count as bonded within 1.22 times the sum of their covalent radii plus 0.1 Å, and hollows of different stacking aren't told apart.", "search": "The learned potential PET-MAD began 18 scans and 40 guesses with the bonds half made, and refined the lowest, which it also tried at 24 other places. Another learned potential climbed from 32 copies of the lowest tops. DFT tried 3 of the lowest paths, and a lower one may exist. Moves between sites and conformers are taken to be faster than the step. One calculator jumped between all these structures, which is the likely cause of any warning on its trajectory's energy.", "known_errors": ["Against 15 barriers of small molecules on Ru, Rh, Ir and NiAl, derived from measurements (three are those of functionals that match molecular beams, one of them RPBE), the mean absolute error was 0.41 eV (46% of the mean size) in rev-vdW-DF2, 0.50 (55%) in r²SCAN+rVV10, 0.35 (39%) in optB88-vdW and 0.16 (18%) in RPBE. On average rev-vdW-DF2 put the 7 from the gas 0.56 eV (77%) too low, the 5 splittings on the surface 0.29 eV (31%) too low and the 3 recombinations 0.28 eV (22%) too high. In rev-vdW-DF2, 29 differences between them of over 0.2 eV (0.87 on average) were 58% off, and 86% had the right sign. So rev-vdW-DF2 missed our pass mark (0.2 eV and 25%, with differences under 50% off and 85% right in sign). RPBE met it. Trends between faces are barely tested. No measured case had a halogen, a precursor or a large ligand, or was on Mo or a silicide.", "A random 162 steps were searched again on PET-MAD alone, about three times as hard and from another seed. In rev-vdW-DF2 its top was over 0.1 eV lower (about 14% of a typical barrier) in 24, and that much higher in 11. Only 10 of the lower ones were converged saddles that lead to the products, and those were at most 0.5 eV lower.", "As a test of the program alone, VASP made r²SCAN+rVV10 single points on the same structures for 1099 steps of smaller fragments without spin. Its barriers differed from our DFT code's by a mean 0.004 eV (0.6% of their mean size), and by at most 0.03."], "outcome": "The top is a saddle that was converged on DFT's forces, with a negative curvature along its mode. DFT relaxations from its two sides gave the structures before and after it. Those could stop at 0.05 eV/Å, so either may be a shelf and no true minimum.", "top_above_the_reactants_eV": {"rev-vdW-DF2": 0.57, "r²SCAN+rVV10": 0.6, "optB88-vdW": 0.62, "RPBE": 0.63, "range": "0.06 eV, 10% of their mean size (0.05 eV without RPBE)"}, "reaction_energy_eV": {"rev-vdW-DF2": 0.52, "r²SCAN+rVV10": 0.55, "optB88-vdW": 0.6, "RPBE": 0.64, "range": "0.12 eV, 21% of their mean size (0.08 eV without RPBE)", "signs": "agree"}, "rates": {"about": "By transition-state theory, at kT/h over the highest in free energy of the top and the two sides, with no tunnelling, diffusion or count of equivalent paths. Where two fragments meet, a constant is per site, and is to be multiplied by both coverages. The adsorbate's atoms vibrate harmonically on a rigid slab, with imaginary modes and those under 50 cm⁻¹ raised to that, which understates the entropy of what is loosely bound.", "°C": [200, 300, 400], "forward": {"rev-vdW-DF2_zero_point_change_to_the_top_eV": -0.1, "rev-vdW-DF2_prefactor_over_the_top_at_300_°C_per_s": "2.0e+13", "log10_rate_constant_per_s": {"rev-vdW-DF2": [8.2, 9.2, 9.8], "r²SCAN+rVV10": [7.9, 8.9, 9.6], "optB88-vdW": [7.6, 8.7, 9.4], "RPBE": [7.3, 8.5, 9.4], "range": [0.9, 0.7, 0.4], "range_without_RPBE": [0.6, 0.5, 0.4]}}, "backward": {"rev-vdW-DF2_zero_point_change_to_the_top_eV": -0.04, "rev-vdW-DF2_prefactor_over_the_top_at_300_°C_per_s": "5.4e+12", "log10_rate_constant_per_s": {"rev-vdW-DF2": [12.6, 12.7, 12.7], "r²SCAN+rVV10": [12.6, 12.6, 12.7], "optB88-vdW": [12.9, 12.9, 12.9], "RPBE": [13.0, 13.1, 13.1], "range": [0.4, 0.5, 0.4], "range_without_RPBE": [0.3, 0.3, 0.2]}}}, "in_rev-vdW-DF2": {"apart": {"SiHCH3*": "Si to 2 Hf and 1 Si; H to 1 Hf", "SiCH3*": "Si to 3 Hf and 1 Si", "H*": "H to 2 Hf"}, "along_the_path": {"before": {"eV_against_the_top_on_the_structures_mesh": -0.36, "parting_Si5–H6_Å": 1.61, "bonded": "Si to 2 Hf and 1 Si; H to 1 Hf"}, "top": {"eV_against_the_top_on_the_structures_mesh": 0.0, "parting_Si5–H6_Å": 2.17, "bonded": "Si to 2 Hf and 1 Si; H to 2 Hf"}, "after": {"eV_against_the_top_on_the_structures_mesh": -0.01, "parting_Si5–H6_Å": 2.49, "bonded": "Si to 2 Hf and 1 Si; H to 2 Hf"}}, "at_the_top": {"bonds_to_the_slab_Å": {"Si5–Si(s)": [2.45], "Si5–Hf(s)": [2.58, 2.7], "H6–Hf(s)": [1.98, 2.27]}, "own_bonds_Å": {"C1–H2": 1.1, "C1–H3": 1.1, "C1–H4": 1.1, "C1–Si5": 1.89}, "bader_charge_e": -0.65, "bader_charges_e": {"C1": -0.7, "H2": 0.03, "H3": 0.03, "H4": 0.03, "Si5": 0.45, "H6": -0.48}, "work_function_eV": {"clean": 4.4, "with_it": 4.14}, "d_band_centre_of_the_bonded_atoms_when_clean_eV": 1.4, "largest_move_of_a_slab_atom_Å": 0.2, "wavenumbers_cm-1": "402i 59 91 97 182 210 265 573 674 721 742 1208 1289 1390 1397 2938 3014 3036", "structure_Å": "C1 0.00 0.00 3.17; H2 -1.02 0.26 3.51; H3 0.39 -0.80 3.81; H4 0.63 0.89 3.26; Si5 -0.12 -0.57 1.37; H6 -1.13 1.23 0.73; Hf(s) 0.06 0.98 -0.82; Hf(s) -0.49 -2.38 -0.43; Si(s) 1.84 -1.03 -0.03; Hf(s) -2.80 2.27 -0.40"}}, "run_times": ["a search for a fragment's poses with the learned potential PET-MAD (54 atoms): 180 s on 16 vCPUs (Intel Xeon).", "a search for a step's saddles with the learned potential PET-MAD (54 atoms): 329 s on 16 vCPUs (Intel Xeon).", "rev-vdW-DF2 search for a saddle and its ends in our DFT code, with the learned potential PET-MAD choosing the steps (54 atoms): 348 s on 16 vCPUs (AMD EPYC).", "rev-vdW-DF2 relaxation of a slab in our DFT code (48 atoms): 69 s on 16 vCPUs (Intel Xeon).", "rev-vdW-DF2 single point on a slab in our DFT code, with a search for lower electronic states, 3 runs (48 to 54 atoms): 25 to 248 s each on 16 vCPUs (AMD EPYC, Intel Xeon).", "r²SCAN+rVV10 single point on a slab in our DFT code, with a search for lower electronic states, 2 runs (48 to 54 atoms): 90 to 143 s each on 16 vCPUs (AMD EPYC).", "optB88-vdW single point on a slab in our DFT code, with a search for lower electronic states, 2 runs (48 to 54 atoms): 43 to 50 s each on 16 vCPUs (AMD EPYC).", "RPBE single point on a slab in our DFT code, with a search for lower electronic states, 2 runs (48 to 54 atoms): 23 to 24 s each on 16 vCPUs (AMD EPYC).", "searches for saddles and their ends with a learned potential, and not DFT (54 atoms): 22 s on one shared H100.", "rev-vdW-DF2 force constants of an adsorbate by finite differences in our DFT code (54 atoms): 416 s on 16 vCPUs (Intel Xeon)."]}